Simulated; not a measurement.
{"step": "Ru(EtCp)2* → Ru(cyclo[C(CH2CH3)CCHCHCH])(EtCp)* + H*", "covered_by": "H*, 20 in the cell, or 11.8 a nm²", "abbreviations": {"EtCp": "ethylcyclopentadienyl, C7H9"}, "face": "Ru(10-15)", "about": "Part of a network of reactions for the thermal atomic layer deposition of Ru on itself. The slab was cut from the crystal at rev-vdW-DF2's lattice (a = 2.711, c = 4.276 Å), and is 7.2 Å thick, with its lowest 50% of atoms held. It has narrow (0001) terraces, between steps of both close-packed sorts. In rev-vdW-DF2's tests of this slab with Cl, CO and an adatom, a finer k-mesh than the energies' moved an energy of adsorption by up to 0.01 eV (0.6%), a wider cell (where the site was the same) by 0.01 eV (0.6%), and more held layers by 0.13 eV (7.0%), where the percentages are of those energies' mean size.", "method": "Plane-wave PAW DFT in our DFT code. rev-vdW-DF2 made the structures and vibrations, from starts that learned potentials proposed, and r²SCAN+rVV10, optB88-vdW and RPBE are single points on those structures. optB88-vdW is close kin to rev-vdW-DF2, so their agreement shows little. RPBE has no dispersion, so it binds large fragments too weakly, to the slab and to each other. A star marks what is adsorbed. Energies are electronic, with no zero-point energy unless they say so. PET-MAD ran with D3 dispersion. The slab is Ru100, with its lowest 50 atoms held, in a cell of 1.69 nm² by 25 Å, with a dipole correction. Its k-mesh is 2×2 shifted for structures and 2×2 shifted for energies, which are extrapolated from a Gaussian smearing of 0.2 eV. Each energy had a search for lower electronic states. rev-vdW-DF2's also tested for a magnet, and the other methods have spin only where it found one. In a bond or a structure the slab's atoms are marked (s) and the layer's (l), and z is from the slab's highest atom under the layer alone. Atoms count as bonded within 1.22 times the sum of their covalent radii plus 0.1 Å, and hollows of different stacking aren't told apart. Wavenumbers are with the slab held still, so by the reduced mass the stretch of a bond to one of its atoms is too low, by up to about half where that atom is much the lighter. The layer is held still too, so the stretch of a heavy atom's bond to one of its light atoms can be several times too low. The layer's copies are spectators, and whatever the equation names is added to them. Every structure has that same count, which stay whole on the slab but are arranged anew, and its energy is taken against the layer alone, as its own search arranged it, which needn't be the lowest way. What is added can squeeze the spectators into the rest of a small cell, which can cost more than on a wide face at this coverage. Only a metal atom that is added, bare or in a complex, may bond to spectators, and not if one of its ligands is their like. Any other bond to one counts as another species, and so as another step. Whether such a layer would form, or last at a process's temperature, isn't tested here. Each reactant and product is at its lowest found, in a cell of its own with the whole layer. But Ru(EtCp)2* was sought by landing the free molecule, so a lower form may lie behind a barrier. A path may pass through such a form, and the values still count from the given one.", "the_layer_alone_in_rev-vdW-DF2": {"copies_by_their_bonds": {"H to 3 Ru": 10, "H to 2 Ru": 10}}, "search": "The learned potential PET-MAD began 18 scans and 40 guesses with the bonds half made, tried tops in 112 further arrangements of the spectators, and refined the lowest. DFT tried 3 of its lowest paths, and a lower one may exist. Moves between sites, of the spectators too, are taken to be faster than the step.", "known_errors": ["Against 15 barriers of small molecules on Ru, Rh, Ir and NiAl, derived from measurements (three are those of functionals that match molecular beams, one of them RPBE), the mean absolute error was 0.41 eV (46% of the mean size) in rev-vdW-DF2, 0.50 (55%) in r²SCAN+rVV10, 0.35 (39%) in optB88-vdW and 0.16 (18%) in RPBE. On average rev-vdW-DF2 put the 7 from the gas 0.56 eV (77%) too low, the 5 splittings on the surface 0.29 eV (31%) too low and the 3 recombinations 0.28 eV (22%) too high. In rev-vdW-DF2, 29 differences between them of over 0.2 eV (0.87 on average) were 58% off, and 86% had the right sign. So rev-vdW-DF2 missed our pass mark (0.2 eV and 25%, with differences under 50% off and 85% right in sign). RPBE met it. Trends between faces are barely tested. No measured case had a halogen, a precursor or a large ligand, or was on Mo or a silicide.", "In all 26 whole reactions that were checked against tabulated enthalpies (of metal halides, carbonyls and RuO₄), all four methods put the way from the gaseous precursor to the film too far uphill, by a mean 1.6 to 1.9 eV a molecule (47% to 57% of the mean size). Their spread doesn't show this error, and how it's shared among the steps is unknown.", "That check is of clean faces. Among spectators only two values were checked, water's binding among O on Ru and CO's barrier to burning among O on Rh (with 0.44 of a layer, against the measured 0.5), and the mean absolute error was 0.18 eV (20% of the mean size) in rev-vdW-DF2, 0.33 (37%) in r²SCAN+rVV10, 0.18 (21%) in optB88-vdW and 0.27 (30%) in RPBE. These are too few for a pass.", "A lower arrangement may exist. A fragment that is no step's reactant has seldom had such a start.", "Of 161 random states and tops on covered faces, a search twice as long from another seed found one lower by over 0.1 eV for 29 (18%), by 1.12 eV at most, and only a higher one for 25. It found one for 1 of the 2 that had none.", "In 14 random cases with no spin in the narrower cells, VASP's r²SCAN+rVV10 gave the saddles' heights over their two ends within 0.008 eV of this program's on average (1.0% of their mean size), and 0.04 eV at worst."], "outcome": "The top is a saddle that was converged on DFT's forces, with a negative curvature along its mode. DFT relaxations from its two sides gave the structures before and after it. Those could stop at 0.05 eV/Å, so either may be a shelf and no true minimum.", "top_above_the_reactants_eV": {"covered": {"rev-vdW-DF2": 0.98, "r²SCAN+rVV10": 0.96, "optB88-vdW": 1.08, "RPBE": 1.17, "range": "0.21 eV, 20% of their mean size (0.12 eV without RPBE)"}, "clean": {"rev-vdW-DF2": 0.56, "r²SCAN+rVV10": 0.62, "optB88-vdW": 0.45, "RPBE": 0.01}}, "top_above_the_free_molecule_eV": {"covered": {"rev-vdW-DF2": -0.84, "r²SCAN+rVV10": -1.29, "optB88-vdW": -0.52, "RPBE": 2.7, "range": "3.99 eV, 298% of their mean size (0.77 eV without RPBE)", "signs": "differ, but only by RPBE's"}, "clean": {"rev-vdW-DF2": -2.51, "r²SCAN+rVV10": -3.02, "optB88-vdW": -2.41, "RPBE": 0.31}}, "rise_of_the_top_from_the_clean_face_eV": {"rev-vdW-DF2": 1.67, "r²SCAN+rVV10": 1.74, "optB88-vdW": 1.89, "RPBE": 2.39, "range": "0.72 eV, 37% of their mean size (0.22 eV without RPBE)", "signs": "agree"}, "entrance": "PET-MAD pressed the molecule through the layer onto the slab and lifted it off in several ways, and DFT relaxed only the highest point of the lowest one or two, with the height of its centre held and springs that keep its bonds from stretching far, which can raise it. A point whose layer then moved by over 0.8 Å is passed over, so the easiest way in may be lower. It lay 3.5 Å from the slab, and at -0.28 eV against the free molecule in rev-vdW-DF2. So no clear barrier over the gas was seen, but the potential may hide one further in.", "rates": {"about": "By transition-state theory, at kT/h over the highest in free energy of the top and the two sides, with no tunnelling, diffusion or count of equivalent paths. Where two fragments meet, a constant is per site, and is to be multiplied by both coverages. The adsorbate's atoms vibrate harmonically on a rigid slab, with imaginary modes and those under 50 cm⁻¹ raised to that, which understates the entropy of what is loosely bound. They leave out the layer's own vibrations and the entropy of its arrangements. The products apart have no energy here, so no rise to them is counted.", "°C": [200, 300, 400], "forward": {"rev-vdW-DF2_zero_point_change_to_the_top_eV": -0.16, "rev-vdW-DF2_prefactor_over_the_top_at_300_°C_per_s": "1.5e+13", "log10_rate_constant_per_s": {"rev-vdW-DF2": [4.4, 6.0, 7.1], "r²SCAN+rVV10": [4.6, 6.1, 7.3], "optB88-vdW": [3.3, 5.1, 6.4], "RPBE": [2.3, 4.3, 5.7], "range": [2.3, 1.8, 1.6], "range_without_RPBE": [1.3, 1.0, 0.9]}}, "from_the_gas": {"about": "Of an ideal gas that is trapped at every collision, and then either leaves or takes this step, on 15 sites a nm². It assumes a free way to where the path begins, which may be a ready hole in the layer, so the real chance may be orders of magnitude lower.", "collisions_per_site_and_s_at_10_Pa": [4800.0, 4300.0, 4000.0], "log10_chance_per_collision_if_the_way_in_is_free": {"rev-vdW-DF2": [0.0, 0.0, 0.0], "r²SCAN+rVV10": [0.0, 0.0, 0.0], "optB88-vdW": [0.0, -0.1, -0.3], "RPBE": [-32.2, -27.4, -24.1], "range": [32.2, 27.4, 24.1], "range_without_RPBE": [0.0, 0.1, 0.3]}}}, "in_rev-vdW-DF2": {"apart": {"Ru(EtCp)2*": "Ru to 5 Ru; C to 1 Ru (×2); C to 2 Ru (×2); H to 1 Ru", "H*": "H to 2 Ru"}, "along_the_path": {"before": {"eV_against_the_top_on_the_structures_mesh": -0.98, "parting_C26–H27_Å": 1.1, "bonded": "Ru to 5 Ru; C to 1 Ru (×2); C to 2 Ru (×2); H to 1 Ru"}, "top": {"eV_against_the_top_on_the_structures_mesh": 0.0, "parting_C26–H27_Å": 1.59, "bonded": "Ru to 5 Ru; C to 1 Ru (×3); C to 2 Ru (×2); H to 1 Ru"}, "after": {"eV_against_the_top_on_the_structures_mesh": -0.25, "parting_C26–H27_Å": 2.32, "bonded": "Ru to 5 Ru; C to 1 Ru (×3); C to 3 Ru; H to 1 Ru; C to 2 Ru"}}, "at_the_top": {"bonds_to_the_slab_Å": {"Ru1–Ru(s)": [2.62, 2.66, 2.68, 2.8, 2.98], "C25–Ru(s)": [2.14], "C26–Ru(s)": [2.02, 2.48], "H27–Ru(s)": [1.67], "C28–Ru(s)": [2.17], "C30–Ru(s)": [2.23, 2.36], "C32–Ru(s)": [2.23]}, "own_bonds_Å": {"C2–C6": 1.52, "Ru1–C9": 2.45, "C6–C9": 1.49, "Ru1–C10": 2.24, "C9–C10": 1.44, "Ru1–C12": 2.21, "C10–C12": 1.44, "Ru1–C14": 2.31, "C12–C14": 1.43, "Ru1–C16": 2.44, "C9–C16": 1.42, "C14–C16": 1.42, "C18–C22": 1.54, "C22–C25": 1.53, "C25–C26": 1.48, "Ru1–C28": 2.51, "C26–C28": 1.5, "C28–C30": 1.5, "C25–C32": 1.49, "C30–C32": 1.46}, "bader_charge_e": -0.45, "bader_charges_e": {"Ru1": 0.38, "C2": 0.03, "C6": 0.06, "C9": -0.05, "C10": -0.1, "C12": -0.14, "C14": -0.09, "C16": -0.09, "C18": 0.03, "C22": 0.06, "C25": -0.12, "C26": -0.23, "C28": -0.2, "C30": -0.21, "C32": -0.12}, "work_function_eV": {"the_layer_alone": 5.53, "with_it": 4.12}, "wavenumbers_cm-1": "819i 43 75 87 91 97 103 112 117 147 154 167 179 185 212 220 228 257 262 293 311 329 335 390 410 419 494 540 547 560 619 661 674 727 738 754 765 785 803 821 834 843 854 890 896 900 928 949 966 974 992 1002 1014 1025 1029 1036 1048 1052 1099 1131 1158 1179 1212 1218 1236 1253 1275 1283 1292 1334 1344 1346 1363 1383 1394 1413 1440 1443 1447 1447 1467 1822 2788 2859 2901 2910 2923 2931 2941 2958 2992 3009 3010 3018 3037 3076 3105 3120 3154", "to_the_nearest_spectators_Å": ["H27–H(l) 2.09", "H13–H(l) 2.13", "H31–H(l) 2.19"], "structure_Å": "Ru1 0.00 0.00 0.98; C2 -2.78 -2.16 3.66; H3 -3.45 -3.02 3.80; H4 -3.28 -1.47 2.96; H5 -2.67 -1.66 4.63; C6 -1.44 -2.62 3.11; H7 -1.59 -3.23 2.20; H8 -0.95 -3.32 3.83; C9 -0.46 -1.53 2.84; C10 0.84 -1.66 2.24; H11 1.24 -2.57 1.80; C12 1.58 -0.44 2.46; H13 2.65 -0.31 2.36; C14 0.70 0.47 3.14; H15 0.96 1.47 3.47; C16 -0.53 -0.20 3.36; H17 -1.40 0.22 3.85; C18 -1.53 3.80 3.93; H19 -2.61 3.58 3.94; H20 -0.99 2.84 3.90; H21 -1.28 4.30 4.88; C22 -1.16 4.69 2.74; H23 -0.07 4.91 2.77; H24 -1.67 5.66 2.81; C25 -1.53 4.06 1.39; C26 -0.87 2.81 0.93; H27 0.47 2.64 1.76; C28 -1.85 1.69 1.04; H29 -1.75 1.05 1.93; C30 -3.19 2.35 1.12; H31 -3.97 1.91 1.78; C32 -2.98 3.79 1.18; H33 -3.72 4.44 1.67; Ru(s) 0.40 0.63 -1.59; Ru(s) -2.18 0.77 -0.90; Ru(s) -0.93 -1.61 -0.91; Ru(s) 0.98 2.50 0.18; Ru(s) 2.40 0.14 -0.04; Ru(s) -0.25 5.00 -0.04; Ru(s) -3.55 3.23 -0.90; Ru(s) -4.71 0.98 -0.06; H(l) 1.41 4.19 0.73; H(l) 4.02 -0.59 0.75; H(l) -5.96 1.90 0.86"}}, "notes": ["In RPBE the reactant lies above the free molecule at this structure, so barriers and rates from that state mean little there."], "doubts": ["Some of these results are doubtful; see the notes after them."], "notes_on_the_results": {"doubts": ["Ru(EtCp)2* has a ring that lies on the surface, and holds its Ru by only one carbon, so it's well on the way to splitting.", "In rev-vdW-DF2 1 of 6 starts of Ru(EtCp)2* didn't stay as they were. The lowest of those became Ru(EtCp)* + (EtCp)*, 0.60 eV below the given state, which may be short-lived.", "Ru(EtCp)2* on the clean face has a ring that lies on the slab, and holds its Ru by only one carbon, so it's well on the way to splitting."]}, "run_times": ["a search for a fragment's layers with the learned potential PET-MAD (140 atoms): 1,670 s on 16 vCPUs (AMD EPYC).", "anneals by molecular dynamics, and relaxations with a learned potential, and not DFT (120 atoms): 63 s on one shared H100.", "relaxations with a learned potential, and not DFT (120 atoms): 1 s on one shared H100.", "rev-vdW-DF2 relaxation of a slab in our DFT code, 4 runs (120 atoms): 158 to 213 s each on 16 vCPUs (AMD EPYC).", "rev-vdW-DF2 single point on a slab in our DFT code, with a search for lower electronic states, 4 runs (120 to 153 atoms): 68 to 1,545 s each on 16 vCPUs (AMD EPYC, Intel Xeon).", "a search for a fragment's poses with the learned potential PET-MAD (133 atoms): 1,521 s on 16 vCPUs (AMD EPYC).", "a search for a step's saddles with the learned potential PET-MAD, 2 runs (133 to 153 atoms): 1,846 to 2,207 s each on 16 vCPUs (AMD EPYC, Intel Xeon).", "a search for a fragment's poses among spectators with the learned potential PET-MAD (153 atoms): 1,618 s on 16 vCPUs (AMD EPYC).", "rev-vdW-DF2 search for a saddle and its ends in our DFT code, with the learned potential PET-MAD choosing the steps (153 atoms): 2,480 s on 16 vCPUs (AMD EPYC).", "r²SCAN+rVV10 single point on a slab in our DFT code, with a search for lower electronic states, 2 runs (120 to 153 atoms): 385 to 395 s each on 16 vCPUs (AMD EPYC).", "optB88-vdW single point on a slab in our DFT code, with a search for lower electronic states, 2 runs (120 to 153 atoms): 85 to 94 s each on 16 vCPUs (AMD EPYC).", "RPBE single point on a slab in our DFT code, with a search for lower electronic states, 2 runs (120 to 153 atoms): 60 to 63 s each on 16 vCPUs (AMD EPYC).", "rev-vdW-DF2 force constants of an adsorbate by finite differences in our DFT code, 6 runs (153 atoms): 1,158 to 5,104 s each on 16 vCPUs (AMD EPYC, Intel Xeon)."]}